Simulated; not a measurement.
{"formula": "InTiSbO6", "space_group": "P-31c", "property": "Seebeck coefficient against doping and temperature", "of": {"carriers": "electrons"}, "method": {"name": "Boltzmann equation at a constant relaxation time, on r²SCAN's bands with spin–orbit coupling", "program": "The DFT code and BoltzTraP2 26.3.1", "known_error": "In our only tests with gaps over 1 eV in r²SCAN, on three oxides and TiCoSb, whose gaps reach 2.2 eV, it fell short of all 14 measured coefficients, typically by a third. Our checks add no k-points between the lines that a note describes, so a value can occasionally be off by several times what they show, above all where many bands cross near an edge, as in a supercell."}, "notes": ["Each mass is that of one parabolic band with as many electrons and the same conductivity or Seebeck coefficient.", "The values without an axis are for grains of all orientations side by side.", "While one sign of carrier conducts, the coefficient depends on how the relaxation time changes with energy, and not on its length. The second set of values has scattering in proportion to the density of states, which in doped crystals missed measurements by more, nearly always falling short, and sometimes had the wrong sign.", "Doping only moves the Fermi level in the static crystal's bands, which is crude at 10²¹ per cm³. Phonon drag and polarons are left out, and whether the crystal can be so doped or so heated isn't calculated.", "The remaining notes are on the crystal's structure and ground state.", "In a wide-gap oxide of Ti, V, Nb, Ta, Mo or W, the gap in r²SCAN is typically 0 to 15% below the measured edge of absorption, by our tests."], "caution": "Some of these results are doubtful; see the notes after them.", "values": {"net_doping_per_cm3": [1e+18, 1e+19, 1e+20, 1e+21], "seebeck_coefficient_microvolt_per_K": {"300 K": [-519, -332, -198, -122], "600 K": [-734, -537, -347, -184], "900 K": [-802, -604, -407, -218]}, "seebeck_coefficient_with_scattering_by_density_of_states_microvolt_per_K": {"300 K": [-387, -194, -40, 18], "600 K": [-559, -362, -172, -32], "900 K": [-656, -458, -263, -89]}, "seebeck_coefficient_by_axis_microvolt_per_K": {"a": {"300 K": [-526, -338, -202, -120], "600 K": [-736, -539, -348, -185], "900 K": [-803, -605, -408, -219]}, "c": {"300 K": [-469, -282, -162, -145], "600 K": [-710, -513, -328, -176], "900 K": [-792, -594, -398, -213]}}, "conductivity_over_relaxation_time_1e18_per_ohm_m_s": {"300 K": [0.035, 0.34, 2.7, 17], "600 K": [0.017, 0.17, 1.6, 13], "900 K": [0.011, 0.11, 1.1, 9.7]}, "conductivity_over_relaxation_time_by_axis_1e18_per_ohm_m_s": {"a": {"300 K": [0.047, 0.45, 3.7, 24], "600 K": [0.023, 0.23, 2.2, 18], "900 K": [0.015, 0.15, 1.5, 14]}, "c": {"300 K": [0.012, 0.11, 0.69, 4.0], "600 K": [0.0042, 0.042, 0.39, 3.0], "900 K": [0.0026, 0.026, 0.25, 2.2]}}, "fermi_level_above_the_conduction_band_bottom_eV": {"300 K": [-0.08, -0.02, 0.06, 0.15], "600 K": [-0.27, -0.15, -0.03, 0.1], "900 K": [-0.5, -0.33, -0.15, 0.04]}, "conductivity_mass_in_electron_masses": {"300 K": [0.8, 0.83, 1.0, 1.7], "600 K": [1.7, 1.7, 1.7, 2.2], "900 K": [2.5, 2.5, 2.6, 2.9]}, "seebeck_mass_in_electron_masses": {"300 K": [1.2, 1.3, 2.0, 4.6], "600 K": [3.2, 3.2, 3.4, 4.2], "900 K": [3.6, 3.6, 3.7, 3.7]}, "highest_power_factor_over_relaxation_time_1e10_W_per_m_K2_s": {"300 K": 25, "600 K": 44, "900 K": 46}, "doping_at_that_power_factor_per_cm3": {"300 K": 1e+21, "600 K": 1e+21, "900 K": 1e+21}, "seebeck_coefficient_at_that_power_factor_microvolt_per_K": {"300 K": -122, "600 K": -184, "900 K": -218}, "gap_of_these_bands_eV": 3.2}, "structure": {"cell": {"a": 5.147, "c": 9.165}, "sites": [["In", "2b", 0, 0, 0], ["Ti", "2c", "1/3", "2/3", 0.25], ["Sb", "2d", "2/3", "1/3", 0.25], ["O", "12i", 0.0027, 0.3555, 0.1345]], "relaxed_in": "r²SCAN", "starting_structure": "a calculated one from the Alexandria database"}, "ground_state": {"method": "r²SCAN", "program": "dft", "energy_above_hull_meV_per_atom": 48, "magnetic_order": "none"}, "notes_on_the_results": {"notes": ["The bands have a gap of 3.20 eV, against a gap of 3.19 eV without spin–orbit coupling.", "Within 0.3 eV of their bottom, the conduction bands have minima at Γ (one valley), at Γ (one valley, 0.06 eV higher) and at M (one valley, 0.15 eV higher). Valleys with a barrier of under 15 meV between them count as one. Where two bands cross, the interpolation can make the crossing look like a valley.", "The sums count the calculated bands' states within 1.2 eV of the band edges, with BoltzTraP2's limit on the Fermi function's argument (fd._FD_XMAX) set to 60. For the second set, our script finds the mean squared velocity at each energy in bins of 0.005 meV, on up to eight randomly shifted k-meshes.", "BoltzTraP2 interpolated the bands from 378 k-points that symmetry leaves distinct, and misses further points near the edges by about 1 meV. The crystal's lattice planes lie up to 9.2 Å apart, so each k-point near a band edge was put on a line of 16 across the zone, at right angles to those planes. As a check, the sums were repeated with lines of half as many, and with a Fourier series that is smoother from one line to the next, each time with other random shifts. That changes the given tables of Seebeck coefficients and conductivities by 2% or less, with a coefficient's size taken as at least 86 μV/K and at most 500.", "The highest power factor is sought among the dopings of 10¹⁷ to 10²¹ per cm³ that give the coefficient the carriers' own sign, and leave the Fermi level within 0.5 eV of the gap. At 300, 600 and 900 K it is still rising at one of those limits."]}, "run_times": {"this_property": ["r²SCAN+SOC single point with band energies, 3 runs (18 atoms, 48 k-points): from 10 s (bands at 23 k-points) to 43 s (bands at 114 k-points) on 16 vCPUs (Intel Xeon), summing to 65 s.", "r²SCAN+SOC single point with band energies, 2 runs (18 atoms, 48 k-points): 35 s (bands at 129 k-points) and 40 s (bands at 130 k-points) on 16 vCPUs (Intel Xeon).", "BoltzTraP2, band interpolation and Boltzmann transport, 3 runs (18 atoms, 19 bands): from 31 s (378 irreducible k-points) to 35 s (250 irreducible k-points) on 4 vCPUs (AMD EPYC), summing to 98 s.", "BoltzTraP2, band interpolation and search for valleys (18 atoms, 19 bands, 125 irreducible k-points): 3 s on 4 vCPUs (Intel Xeon).", "Together these used 44 vCPU-minutes."]}}